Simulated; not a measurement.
{"formula": "Pd8SbAs2", "space_group": "C2/m", "property": "plasma frequency and Fermi velocity", "method": {"name": "r²SCAN", "program": "The DFT code and BoltzTraP2 26.3.1", "known_error": "In our tests on 28 metals, its plasma frequencies missed the measured ones by 13% in the median and were mostly too high, most of all in the magnets Fe and FeSn, at 1.7 and 2.6 times the measured."}, "notes": ["BoltzTraP2 interpolated the bands from 938 irreducible k-points. The sums over the Fermi surface are at 300 K, without spin–orbit coupling. The plasma frequency is Drude's, unscreened. All electrons are taken to have one mean free path λ, which isn't calculated. Correlations that make electrons heavier are left out."], "values": {"plasma_frequency_eV": 4.21, "rms_fermi_velocity_1e5_m_per_s": 5.47, "resistivity_times_mean_free_path_1e-16_ohm_m2": 15.7, "lowest_plasma_frequency_eV": 3.34, "highest_plasma_frequency_eV": 4.69, "resistivity_times_mean_free_path_along_best_axis_1e-16_ohm_m2": 13.1, "resistivity_times_mean_free_path_along_worst_axis_1e-16_ohm_m2": 22.9}, "structure": {"cell": {"a": 7.482, "b": 11.085, "c": 4.475, "beta": 106.46}, "sites": [["Pd", "4g", 0, 0.239, 0], ["Pd", "4i", 0.3738, 0, 0.1677], ["Pd", "8j", 0.1959, 0.128, 0.5954], ["Sb", "2a", 0, 0, 0], ["As", "4h", 0, 0.3236, 0.5]], "relaxed_in": "r²SCAN", "starting_structure": "a calculated one from the Alexandria database"}, "ground_state": {"method": "r²SCAN", "program": "dft", "energy_above_hull_meV_per_atom": 27, "magnetic_order": "none"}, "notes_on_the_results": {"notes": ["The plasma frequency is 4.69 eV along b, 4.48 at 15° from [10−1] and 3.34 at 14° from [101], with a root mean square of 4.21. On their own k-mesh, these sums have 0.37 states per eV and atom at the Fermi level.", "The resistivity times λ is 13.1 × 10⁻¹⁶ Ω m² along b, 14.1 at 16° from [10−1] and 22.9 at 14° from [101], with a harmonic mean of 15.7.", "The remaining notes are on the crystal's structure and ground state.", "Another structure of this formula, one from Alexandria in space group C2/m too but with its atoms arranged differently, lies 16 meV per atom below the crystal."]}, "run_times": {"this_property": ["r²SCAN single point with band energies, 5 runs (11 atoms, 270 k-points): from 16 s (bands at 320 k-points) to 52 s (bands at 938 k-points) on 16 vCPUs, summing to 2.9 min.", "BoltzTraP2, band interpolation and Boltzmann transport, 3 runs (11 atoms, 5 bands): from 3 s (128 irreducible k-points) to 5 s (938 irreducible k-points) on 4 vCPUs (AMD EPYC), summing to 12 s.", "Together these used 46 vCPU-minutes."]}}